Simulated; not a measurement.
{"formula": "CrPuO3", "space_group": "Pnma", "property": "relaxed structure and formation energy", "method": {"name": "r²SCAN+U (U = 1 eV on Cr)", "program": "dft", "known_error": "On oxides and halides with a U in our tests, it missed measured formation enthalpies by 0.03 eV per atom and volumes by 1% on average."}, "notes": ["A learned potential took the relaxation's first steps, and DFT finished it. No distortion of lower symmetry was looked for, except any that an order of spins or orbitals brings, so the crystal may be unstable against one.", "The values with spin–orbit coupling rest on a further run, with no atom moved and the spins started along c. All the others leave it out. With Pa to Cm we haven't tested the coupling's effect on the formation energy against measurement, and it can differ much between functionals and between programs.", "The hull is built from a list of measured and predicted phases of these elements, in the same method. Most of those were relaxed by a learned potential and then loosely by DFT, which in a few left the potential's cell as it was.", "The energies of the metals with a U, and of O₂, F₂ and Cl₂, each have a shift that is fitted to measured formation enthalpies.", "The density takes Pu's mass number as 244.", "A label such as O1 counts that element's sites, in the structure's order.", "Our list of phases has no other structure of this formula, so none was compared.", "The relaxed crystal is itself among the listed phases, one from the Materials Project.", "A partly filled 5f shell has several states in r²SCAN, and a calculation can end in one that is up to 0.1 eV per atom above the lowest, with another gap and another ranking of the magnetic orders.", "The moments on plutonium are the spins alone, without the orbital moment, which opposes the spin and is usually as large or larger. The real moments on plutonium, and their order, may be quite different, or they may vanish. With five 5f electrons plutonium's real moment is about 1 μB at most, and with six it is zero, so a larger spin here doesn't mean a larger real moment.", "Plutonium has no stable isotope, so this crystal is radioactive.", "r²SCAN+U can choose the wrong magnetic order, or give one to a crystal that really has none."], "caution": "Some of these results are doubtful; see the notes after them.", "values": {"formation_energy_eV_per_atom": -3.01, "energy_above_hull_meV_per_atom": 0, "band_gap_eV": 0.36, "gap_is_direct": true, "least_direct_gap_eV": 0.36, "density_g_per_cm3": 9.97, "volume_Å3_per_atom": 11.46, "magnetic_order": "ferrimagnetic", "kind_of_order_is_decided_in_this_method": false, "net_moment_μB_per_formula_unit": 5.0, "formation_energy_with_spin_orbit_eV_per_atom": -2.987, "band_gap_with_spin_orbit_eV": 0.28, "dimensions_of_bonding": 3, "is_polar": false, "nearest_neighbours_Å": {"Cr–O": 1.97, "Pu–O": 2.36}, "neighbours": {"Cr": "6 O (2 at 1.97, 2 at 1.98 and 2 at 1.99 Å) [CrO₆ octahedron]", "Pu": "10 O at 2.36 to 3.11 Å [2 more O at 3.29 Å]", "O1": "2 Cr at 1.97 Å (157° apart) and 4 Pu (2 at 2.37 to 2.50 and 2 at 3.03 to 3.11 Å)", "O2": "2 Cr at 1.98 and 1.99 Å (153° apart) and 3 Pu (1 at 2.36, 1 at 2.63 and 1 at 2.73 Å)"}, "shortest_distances_of_other_pairs_Å": {"Cr–Pu": 3.2, "Pu–Pu": 3.84, "Cr–Cr": 3.85}, "lowest_mixture_of_other_formulas": [{"formula": "PuO2", "space_group": "Fm-3m", "share_of_atoms": 0.6, "formation_energy_eV_per_atom": -3.679, "structure_is_from": "the Materials Project"}, {"formula": "Cr2O3", "space_group": "R-3c", "share_of_atoms": 0.333, "formation_energy_eV_per_atom": -2.375, "structure_is_from": "the Materials Project"}, {"formula": "Cr", "share_of_atoms": 0.067}], "energy_above_that_mixture_meV_per_atom": -11}, "measured": ["Measured: density 9.727 g/cm³ (perovskite, from unit-cell volume)."], "structure": {"cell": {"a": 5.468, "b": 7.697, "c": 5.447}, "sites": [["Cr", "4a", 0, 0, 0], ["Pu", "4c", 0.0332, 0.25, 0.497], ["O", "4c", 0.4845, 0.25, 0.5715], ["O", "8d", 0.2013, 0.535, 0.7013]], "relaxed_in": "r²SCAN+U (U = 1 eV on Cr)", "before_relaxation": {"source": "a calculated one from the Open Quantum Materials Database", "space_group": "Pnma", "cell": {"a": 5.529, "b": 7.735, "c": 5.463}, "sites": [["Cr", "4a", 0, 0, 0], ["Pu", "4c", 0.0391, 0.25, 0.4935], ["O", "4c", 0.4811, 0.25, 0.5796], ["O", "8d", 0.2047, 0.5402, 0.7041]]}}, "notes_on_the_results": {"notes": ["Through its 6 O, Cr shares faces with 4 Pu, edges with 4 Pu, and corners with 6 Cr (Cr–O–Cr 153 to 157°). Through its 10 O, Pu shares faces with 4 Cr and 2 Pu, edges with 4 Cr and 4 Pu, and corners with 8 Pu.", "The formation energy is relative to Cr's fitted energy, distorted δ-Pu (not its usual form, antiferromagnetic in r²SCAN, unlike the real metal) and O₂'s fitted energy.", "The lowest calculated mixture of competing phases rests on the fitted energy of Cr, with which that metal's compounds are usually off by 0.1 eV for each of its atoms, and seldom by over 0.3. Alloys and other metal-rich compounds of Cr are left out in r²SCAN+U, and one of them might lower the mixture.", "The magnetic order is undecided, since the lowest states are too close to rank with confidence.", "The gap depends on the order: in r²SCAN+U and on the same k-points, another state, with opposed spins and no net moment, has a gap that is 0.30 eV wider.", "Occupations of the d shells' natural orbitals, out of 1 for each spin, with U = 1 eV on Cr: Cr, majority 0.98 × 3, 0.30 × 2 and minority 0.24 × 2, 0.12, 0.11, 0.10.", "The electrons with a U may settle in several states, and this is the lowest that a search found in this cell.", "The band gap is direct, at Γ. Both edges of the gap belong to the majority spin. r²SCAN puts the filled 5f levels of plutonium too high and the empty ones too low, so the real gap may be much wider than r²SCAN's, as it was by 1.5 to 2 eV in our tests of three dioxides.", "Spin–orbit coupling changes the gap by at most a third, and on average narrows the direct gaps by under a third of the least one, so the bands are taken not to be inverted by it."]}, "run_times": {"relaxation_and_ground_state": ["r²SCAN+U single point, 13 runs (20 atoms, spin-polarised): from 37 s (24 k-points, light settings) to 90 s (72 k-points, light settings) on 4 vCPUs (AMD EPYC), summing to 13 min.", "r²SCAN+U single point, 40 runs (spin-polarised): from 18 s (20 atoms, 72 k-points, light settings) to 1.8 min (20 atoms, 200 k-points) on 16 vCPUs (AMD EPYC), summing to 30 min.", "r²SCAN+U search for the lowest filling of the orbitals, 2 runs (20 atoms, spin-polarised, light settings): 24 s (12 k-points) and 92 s (18 k-points) on 4 vCPUs (AMD EPYC).", "r²SCAN+U relaxation, 5 runs (20 atoms, spin-polarised): from 2.3 min to 5.7 min (both of those: 90 k-points, 7 steps) on 16 vCPUs (AMD EPYC), summing to 19 min.", "r²SCAN+U single point with band energies, 3 runs (20 atoms, spin-polarised): from 32 s (60 k-points, bands at 16 k-points) to 87 s (200 k-points, bands at 181 k-points) on 16 vCPUs (AMD EPYC), summing to 3.3 min.", "r²SCAN+U+SOC single point with band energies, 2 runs (20 atoms, 60 k-points): 4.5 min (bands at 16 k-points) and 11 min (with a search for the band edges over many further k-points) on 16 vCPUs (AMD EPYC).", "Together these used 19 vCPU-hours."]}}